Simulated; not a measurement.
{"formula": "RbCuThSe3", "space_group": "Cmcm", "property": "Bader charges", "method": {"name": "r²SCAN+rVV10, with Bader's analysis of the density", "program": "our DFT code", "known_error": "In our tests on over 100 crystals, our DFT code's and VASP's mean charges of an element differed by 0.01 e in the median, and by about 0.3 e at most, in perchlorates, where our DFT code's match a calculation with all the electrons."}, "notes": ["A Bader charge is not an oxidation state: in a salt it's usually smaller, and in an alloy it also counts how the atoms share the space.", "Our own script averages the atoms' charges, and gives any maximum of the density on a bond between two like atoms of a non-metal or metalloid to those atoms.", "The values leave out spin–orbit coupling.", "The remaining notes are on the crystal's structure and ground state.", "r²SCAN+rVV10 puts Cu's and Ag's filled d levels too high, so such a compound's gap is typically 0.6 to 1.1 eV too narrow, and can close."], "values": {"mean_charges_e": {"Rb": 0.81, "Cu": 0.31, "Th": 2.21, "Se": -1.11}, "mean_basin_volumes_Å3": {"Rb": 27.7, "Cu": 15.2, "Th": 21.4, "Se": 35.4}}, "structure": {"cell": {"a": 4.206, "b": 14.862, "c": 10.913}, "sites": [["Rb", "4c", 0, 0.2564, 0.25], ["Cu", "4c", 0, 0.5328, 0.25], ["Th", "4a", 0, 0, 0], ["Se", "4c", 0, 0.9369, 0.25], ["Se", "8f", 0, 0.3736, 0.5657]], "relaxed_in": "r²SCAN+rVV10", "starting_structure": "a calculated one from the Open Quantum Materials Database"}, "ground_state": {"method": "r²SCAN+rVV10", "program": "our DFT code", "energy_above_hull_meV_per_atom": 0, "magnetic_order": "none"}, "run_times": {"this_property": ["Our DFT code, r²SCAN+rVV10 single point with Bader charges (12 atoms, 120 k-points): 59 s on 4 vCPUs (Intel Xeon)."]}}